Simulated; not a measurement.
{"formula": "Na2AsTe2", "space_group": "P2_12_12_1", "property": "band gap", "method": {"name": "HSE06, without phonons or spin–orbit coupling, but for the values that name the coupling", "program": "dft", "known_error": "In our tests on 150 semiconductors to which it gave 1 to 4 eV, HSE06 missed the measured gap by 0.3 eV on average, and was up to about 1 eV too narrow in ionic ones."}, "notes": ["HSE06's band edges were sought on its k-mesh, at points where the ground state's bands lie at or near their edges, and where its own levels pointed to a narrower gap. So a place that symmetry doesn't fix is usually taken from those bands, and is only rough.", "The change that spin–orbit coupling makes to the gap is from HSE06 made self-consistent with it.", "In our tests on 16 gaps under 4 eV, HSE06 with the coupling was 0.2 eV narrower than measured on average, and it can be 1 eV narrower in an ionic crystal.", "Coordinates of k are in the reciprocal axes of the conventional cell."], "values": {"band_gap_eV": 1.72, "gap_type": "indirect", "valence_top_at": "near k = (0, 0.33, 0)", "conduction_bottom_at": "near k = (0.37, 0.02, 0)", "least_direct_gap_eV": 1.76, "least_direct_gap_at": "near k = (0.37, 0.02, 0)", "band_gap_with_spin_orbit_eV": 1.62, "gap_type_with_spin_orbit": "direct, or nearly so", "least_direct_gap_with_spin_orbit_eV": 1.62}, "structure": {"cell": {"a": 8.68, "b": 9.745, "c": 13.865}, "sites": [["Na", "4a", 0.0732, 0.1287, 0.3765], ["Na", "4a", 0.088, 0.638, 0.8708], ["Na", "4a", 0.1731, 0.561, 0.5619], ["Na", "4a", 0.2245, 0.7564, 0.3087], ["As", "4a", 0.1022, 0.9771, 0.0614], ["As", "4a", 0.2217, 0.8503, 0.6358], ["Te", "4a", 0.0123, 0.8445, 0.5005], ["Te", "4a", 0.0831, 0.4512, 0.2918], ["Te", "4a", 0.1028, 0.9592, 0.7888], ["Te", "4a", 0.2362, 0.2456, 0.5675]], "relaxed_in": "r²SCAN+rVV10", "starting_structure": "a measured one from the Crystallography Open Database"}, "ground_state": {"method": "r²SCAN+rVV10", "program": "dft", "energy_above_hull_meV_per_atom": 0, "band_gap_eV": 1.35, "band_gap_with_spin_orbit_eV": 1.28, "magnetic_order": "none"}, "run_times": {"this_property": ["HSE06 single point with band energies, 2 runs (40 atoms, 4 k-points): 92 s (bands at 3 k-points) and 3.2 min (bands at 10 k-points) on 32 vCPUs (AMD EPYC).", "HSE06+SOC single point with band energies (40 atoms, 4 k-points, bands at 3 k-points): 15 min on 32 vCPUs (AMD EPYC).", "Together these used 11 vCPU-hours."]}}